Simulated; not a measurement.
{"material": "amorphous Si₄₀C₃₅N₂₅ at 2.489 g/cm³", "family": "covalent amorphous films", "design": {"base": "Si", "second": "N", "second_percent": 25, "third": "C", "third_percent": 35, "fourth": null, "fourth_percent": 0, "packing": 87}, "nominal_atomic_percent": {"C": 35.0, "N": 25.0, "Si": 40.0}, "method": "One cell of this glass, which learned potentials quenched from the melt and DFT then relaxed. One cell's values scatter about the glass's. Springs hindered gas molecules from forming while it was hot, and where there is Si they also hinder any O from bonding to C or H. The density is an input. So fast a quench leaves far more dangling bonds than a real film has, and the composition may really crystallise or unmix. VASP then calculated the cells in r²SCAN+rVV10 at one k-point, without spin. A cell counts as relaxed if no force is over 0.15 eV/Å. A learned potential proposes how the ions follow a strain or a field, and directions in which it slides are pinned. That can leave one cell's modulus a fifth too high. The moduli are Voigt's averages, an upper bound. Neighbours are counted within 0.4 Å of the sum of their covalent radii but not across four-membered rings, and their means are over the atoms other than hydrogen. The mean bond length averages each kind of bond's median, and leaves out bonds to hydrogen. The formation energy is from the elements' crystals and molecules, whose runs had their own cutoff and k-meshes, with no correction. The electrons' responses are plain r²SCAN's. The spectrum is of independent electrons on a finer mesh, with the empty bands raised by HSE06's shift. The index is at 633 nm, from ε∞ in a finite field, with that spectrum's dispersion. A defect's absorption can pull a cell's index below √ε∞.", "check_against_measurements": {"summary": "Against measurements on deposited films, at their measured densities, this method's mean error, and its root-mean-square error in a change, were: Young's modulus 15% high and 31% (9 cases, and 4 with no value); index 31% high and 76% (10 cases, and 7 with no value); dielectric constant κ 4% low and 23% (13 cases, and 1 with no value). Over amorphous materials of all sorts, they were 1% high and 2% for 50 bond lengths, and 1% high and 13% for 53 coordination numbers. The index did no better than predicting no change. No formation energy or thermal conductivity was compared.", "properties": {"Young's modulus": {"bar": "missed, with an error in a change of 31%, against a bar of 22% and 143% for predicting no change", "least_change_taken_as_resolved": "37%"}, "dielectric constant κ": {"bar": "missed, with an error in a change of 23%, against a bar of 15% and 40% for predicting no change", "least_change_taken_as_resolved": "27%"}, "mean bond length": {"bar": "missed, with an error in a change of 2.7% among films, against a bar of 2% and 22% for predicting no change", "least_change_taken_as_resolved": "4%"}, "mean coordination number": {"bar": "missed, with an error in a change of 13% (15% among films), against a bar of 10% and 69% for predicting no change", "least_change_taken_as_resolved": "17%"}}, "failed": {"refractive index": "an error in a change of 76%, against a bar of 3.5% and 18% for predicting no change"}}, "atoms_in_the_cell": {"C": 34, "N": 24, "Si": 39}, "density_g_per_cm3": 2.489, "youngs_modulus_gpa": 210.497, "mean_coordination": 3.464, "mean_bond_length_angstrom": 1.805, "formation_energy_ev_per_atom": -0.195, "pressure_gpa": -7.777, "bulk_modulus_gpa": 121.545, "shear_modulus_gpa": 86.885, "failures": [], "structure_from_the_learned_potential": {"cubic_cell_side_angstrom": 10.707, "positions_angstrom": {"C": [[2.55, 1.949, 6.164], [6.899, 4.217, 5.605], [4.538, 6.381, 8.559], [9.499, 6.246, 3.14], [3.829, 4.828, 3.155], [2.369, 8.587, 2.126], [4.27, 3.555, 6.919], [2.349, 8.472, 9.797], [10.565, 9.426, 0.878], [3.562, 10.048, 4.651], [5.645, 9.161, 6.888], [1.517, 0.471, 2.889], [10.685, 8.674, 7.33], [3.591, 10.654, 8.051], [9.691, 1.734, 8.902], [0.446, 9.894, 7.758], [9.461, 9.643, 0.198], [5.668, 0.162, 2.431], [3.705, 8.728, 1.864], [6.023, 0.079, 1.127], [5.48, 8.93, 9.686], [8.927, 7.53, 3.367], [2.711, 2.548, 1.864], [7.522, 2.491, 0.204], [1.186, 1.734, 6.332], [2.426, 1.489, 2.938], [8.337, 10.06, 10.389], [3.282, 2.624, 7.219], [3.463, 2.246, 0.817], [8.526, 5.127, 2.81], [7.965, 2.274, 3.414], [9.035, 4.425, 1.574], [6.82, 4.892, 6.825], [4.168, 2.064, 10.436]], "N": [[0.484, 6.481, 0.36], [7.079, 0.238, 4.862], [0.479, 3.716, 10.016], [7.561, 7.371, 8.11], [6.13, 8.458, 3.962], [9.498, 6.302, 7.083], [6.429, 0.907, 9.025], [9.548, 10.51, 3.503], [6.853, 7.802, 1.204], [10.192, 1.625, 1.171], [0.682, 8.773, 4.653], [1.516, 5.909, 8.414], [8.594, 4.677, 9.178], [8.48, 8.816, 5.673], [2.728, 8.082, 6.77], [4.432, 4.692, 4.146], [10.555, 3.92, 7.266], [0.972, 6.117, 5.588], [1.122, 5.022, 2.694], [2.852, 5.108, 0.301], [1.666, 1.022, 9.619], [9.394, 1.467, 6.018], [4.976, 2.095, 4.479], [10.011, 3.954, 4.668]], "Si": [[0.31, 1.931, 10.295], [3.808, 9.488, 6.477], [8.1, 5.719, 7.868], [10.486, 0.886, 7.363], [10.478, 2.842, 5.89], [10.509, 5.585, 1.664], [7.834, 4.418, 0.037], [5.188, 4.839, 7.764], [8.657, 0.908, 4.547], [9.894, 3.578, 8.795], [6.722, 9.26, 0.261], [2.528, 4.427, 1.901], [8.107, 1.081, 9.611], [5.947, 1.549, 10.62], [4.008, 8.377, 0.019], [1.342, 5.263, 10.06], [8.982, 7.958, 7.103], [6.318, 1.314, 3.722], [5.397, 10.315, 8.439], [1.962, 10.098, 8.873], [4.811, 9.415, 3.259], [5.193, 3.561, 5.319], [1.94, 9.56, 3.727], [2.751, 7.185, 8.313], [6.368, 6.035, 1.06], [0.333, 5.552, 7.116], [8.729, 2.546, 1.646], [1.188, 8.136, 0.594], [0.211, 5.37, 4.178], [9.659, 8.935, 4.282], [5.891, 7.807, 8.249], [6.815, 9.318, 5.393], [3.429, 1.294, 4.537], [1.155, 7.855, 6.037], [10.602, 0.198, 2.096], [7.148, 7.518, 2.893], [3.159, 1.624, 8.856], [8.244, 3.937, 4.256], [4.32, 6.089, 10.566]]}}, "structure_relaxed_by_dft": {"cubic_cell_side_angstrom": 10.707, "positions_angstrom": {"C": [[2.52, 1.988, 6.096], [6.907, 4.252, 5.61], [4.455, 6.423, 8.491], [9.533, 6.299, 3.259], [4.314, 4.975, 2.761], [2.393, 8.565, 2.141], [4.24, 3.584, 6.834], [2.325, 8.498, 9.802], [10.566, 9.444, 0.937], [3.617, 10.044, 4.643], [5.659, 9.162, 6.882], [1.569, 0.473, 2.864], [10.667, 8.659, 7.354], [3.61, 10.678, 8.054], [9.677, 1.713, 8.935], [0.428, 9.889, 7.775], [9.435, 9.624, 0.29], [5.688, 0.131, 2.463], [3.733, 8.689, 1.864], [5.999, 10.689, 1.149], [5.477, 8.881, 9.696], [9.085, 7.625, 3.354], [2.773, 2.573, 1.874], [7.523, 2.442, 0.262], [1.143, 1.638, 6.252], [2.494, 1.479, 2.91], [8.29, 9.994, 10.494], [3.24, 2.655, 7.14], [3.464, 2.258, 0.79], [8.351, 5.348, 2.911], [7.963, 2.31, 3.459], [8.924, 4.536, 1.62], [6.774, 4.931, 6.811], [4.175, 2.034, 10.41]], "N": [[0.455, 6.492, 0.396], [7.094, 0.193, 4.823], [0.4, 3.737, 10.044], [7.53, 7.369, 8.086], [6.209, 8.333, 3.955], [9.479, 6.284, 7.118], [6.451, 0.894, 9.043], [9.601, 10.587, 3.555], [6.775, 7.549, 1.259], [10.19, 1.676, 1.212], [0.741, 8.831, 4.693], [1.477, 5.929, 8.434], [8.507, 4.65, 9.199], [8.522, 8.786, 5.647], [2.724, 8.135, 6.79], [4.545, 4.653, 3.915], [10.538, 3.914, 7.282], [0.978, 6.139, 5.614], [1.19, 5.058, 2.695], [2.813, 5.09, 0.215], [1.658, 1.035, 9.632], [9.313, 1.511, 6.085], [5.016, 2.082, 4.499], [10.041, 3.955, 4.656]], "Si": [[0.293, 1.94, 10.305], [3.823, 9.531, 6.481], [8.073, 5.713, 7.89], [10.469, 0.886, 7.37], [10.49, 2.819, 5.896], [10.503, 5.558, 1.691], [7.752, 4.356, 0.075], [5.045, 4.946, 7.591], [8.648, 0.949, 4.595], [9.833, 3.559, 8.796], [6.676, 9.108, 0.337], [2.66, 4.498, 1.889], [8.113, 1.05, 9.668], [5.949, 1.493, 10.662], [3.989, 8.33, 0.008], [1.289, 5.264, 10.06], [8.974, 7.934, 7.105], [6.326, 1.309, 3.716], [5.414, 10.306, 8.466], [1.974, 10.12, 8.86], [4.886, 9.347, 3.276], [5.171, 3.626, 5.19], [2.005, 9.571, 3.735], [2.693, 7.233, 8.314], [6.08, 5.824, 1.008], [0.317, 5.547, 7.131], [8.717, 2.59, 1.72], [1.188, 8.147, 0.607], [0.275, 5.363, 4.2], [9.746, 9.031, 4.319], [5.853, 7.815, 8.225], [6.842, 9.274, 5.368], [3.45, 1.308, 4.538], [1.169, 7.883, 6.062], [10.613, 0.25, 2.13], [7.285, 7.344, 2.92], [3.135, 1.651, 8.815], [8.269, 3.996, 4.283], [4.245, 6.063, 10.415]]}}, "run_times": ["melt and quenches on learned NEPs in LAMMPS, and an anneal on PET-MAD-S 1.6, 6 runs (97 to 103 atoms): 5,422 to 5,824 s each on 4 vCPUs (AMD EPYC).", "r²SCAN+rVV10 relaxation in VASP, 6 runs (97 to 103 atoms): 426 to 1,822 s each on 16 vCPUs (AMD EPYC).", "r²SCAN response to a field in VASP, 4 runs (97 to 103 atoms): 1,480 to 3,195 s each on 16 vCPUs (AMD EPYC).", "r²SCAN+rVV10 force constants in VASP, 4 runs (97 to 103 atoms): 684 to 1,531 s each on 16 vCPUs (AMD EPYC).", "r²SCAN+rVV10 elastic constants in VASP, 6 runs (97 to 103 atoms): 745 to 1,542 s each on 16 vCPUs (AMD EPYC).", "HSE06 levels in VASP, 4 runs (97 to 103 atoms): 94 to 110 s each on 16 vCPUs (AMD EPYC).", "r²SCAN optical spectrum in VASP, 4 runs (97 to 103 atoms): 305 to 477 s each on 16 vCPUs (AMD EPYC).", "r²SCAN response to a field in VASP (again, by damped steps, as the Born charges had missed their sum rule), with no result: 17,952 s on 16 vCPUs (AMD EPYC).", "r²SCAN response to a field in VASP (again, by damped steps, as the Born charges had missed their sum rule) (103 atoms): 9,329 s on 16 vCPUs (AMD EPYC)."]}